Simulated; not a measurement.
{"formula": "K3Sc3TiS8", "space_group": "R-3m", "property": "relaxed structure and formation energy", "method": {"name": "r²SCAN", "program": "dft", "known_error": "On compounds other than oxides and halides in our tests, it missed measured formation enthalpies by 0.06 eV per atom and volumes by 1.6% on average. Its competing phases and elements may have used any of our builds. Put on one zero, their energies agreed within 0.13 meV per atom in nine of ten, but about one magnetic run in fifty ended in another state."}, "notes": ["A learned potential took the relaxation's first steps, and DFT finished it. No distortion of lower symmetry was looked for, except any that an order of spins or orbitals brings, so the crystal may be unstable against one.", "The hull is built from a list of measured and predicted phases of these elements, in the same method. Most of those were relaxed by a learned potential and then loosely by DFT, which in a few left the potential's cell as it was.", "In our tests the cohesive energies of 22 transition metals missed by 0.4 eV per atom on average, and a compound carries its elements' errors in proportion.", "A label such as S1 counts that element's sites, in the structure's order.", "The formation energy is relative to bcc K, hcp Sc (ferromagnetic in r²SCAN, unlike the real metal; the moments lower that metal by about 40 meV per Sc atom), ω-Ti (lower in r²SCAN than its usual form) and orthorhombic S₈.", "Our list of phases has no other structure of this formula, so none was compared.", "The gap in r²SCAN is typically 20 to 30% too narrow, by our tests."], "structure": {"cell": {"a": 7.452, "c": 22.243}, "sites": [["K", "9d", 0.5, 0, 0.5], ["Sc", "9e", 0.5, 0, 0], ["Ti", "3a", 0, 0, 0], ["S", "6c", 0, 0, 0.2693], ["S", "18h", 0.1597, 0.8403, 0.0619]], "relaxed_in": "r²SCAN", "before_relaxation": {"source": "a calculated one from the Alexandria database", "space_group": "R-3m", "cell": {"a": 7.472, "c": 22.382}, "sites": [["K", "9d", 0.5, 0, 0.5], ["Sc", "9e", 0.5, 0, 0], ["Ti", "3a", 0, 0, 0], ["S", "6c", 0, 0, 0.2694], ["S", "18h", 0.1597, 0.8403, 0.0618]]}}, "values": {"formation_energy_eV_per_atom": -1.93, "energy_above_hull_meV_per_atom": 4, "cohesive_energy_eV_per_atom": 4.79, "band_gap_eV": 1.29, "gap_is_direct": true, "least_direct_gap_eV": 1.29, "density_g_per_cm3": 2.59, "volume_Å3_per_atom": 23.77, "magnetic_order": "none", "dimensions_of_bonding": 3, "is_polar": false, "nearest_neighbours_Å": {"Ti–S": 2.48, "Sc–S": 2.58, "K–S": 3.14}, "neighbours": {"K": "6 S at 3.14 Å", "Sc": "6 S (2 at 2.58 and 4 at 2.59 Å) [ScS₆ octahedron, angles 83 to 97°]", "Ti": "6 S at 2.48 Å [TiS₆ octahedron]", "S1": "3 Sc at 2.58 Å and 3 K at 3.14 Å", "S2": "1 Ti at 2.48 Å, 2 Sc at 2.59 Å and 2 K at 3.14 Å"}, "shortest_distances_of_other_pairs_Å": {"K–K": 3.73, "Sc–Sc": 3.73, "Sc–Ti": 3.73}, "lowest_mixture_of_other_formulas": [{"formula": "K2Sc2TiS6", "space_group": "C2/m", "share_of_atoms": 0.733, "formation_energy_eV_per_atom": -1.897, "structure_is_from": "Alexandria"}, {"formula": "KScS2", "space_group": "R-3m", "share_of_atoms": 0.267, "formation_energy_eV_per_atom": -2.033}], "energy_above_that_mixture_meV_per_atom": 4}, "notes_on_the_results": {"notes": ["Through its 6 S, Sc shares edges with 4 Sc and 2 Ti. Through its 6 S, Ti shares edges with 6 Sc. That count leaves out K.", "The relaxed crystal is itself among the listed phases, one from Alexandria.", "No moments survive from a start with parallel spins.", "The band gap is direct, at Γ."]}, "run_times": {"relaxation_and_ground_state": ["The learned potential PET-MAD, first guess at the structure, which DFT may not use (15 atoms): 10 s on 4 vCPUs (Intel Xeon).", "r²SCAN single point, 2 runs (15 atoms): 9 s (25 k-points, spin-polarised) and 10 s (100 k-points) on 4 vCPUs (AMD EPYC).", "r²SCAN relaxation (15 atoms, 25 k-points, 4 steps): 9 s on 4 vCPUs (Intel Xeon).", "r²SCAN single point with band energies, 2 runs (15 atoms, 25 k-points): 7 s (bands at 3 k-points) and 13 s (bands at 39 k-points) on 4 vCPUs (AMD EPYC).", "Together these used 3.9 vCPU-minutes."]}}